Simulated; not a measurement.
{"film": "amorphous InGaZnO₄ of low density (5.53 g/cm³)", "defect": "one added H", "method": "Plane-wave PAW DFT in VASP 6.6.1, with the potentials In_d, Ga_d_GW, Zn, O and H, at 450 eV, in a periodic amorphous cell of about 72 metal atoms, made self-consistent at the one k-point (¼, ¼, ¼). Each run begins with a rough one in PBEsol, which in a charged cell gives a BRMIX warning, as it starts from neutral atoms. Every run is a single point at a structure that r²SCAN relaxed in our DFT code, in a cell that a learned potential had quenched. A defect's structure is a minimum from a search about one site. It needn't be the lowest there, nor its charge the stable one. The cell has one defect for about 100 O, and a uniform background cancels any charge. Its O are matched to the perfect film's by the least movement, which also names any vacant site, and a distance from the defect is from the nearest of that site and its H. r²SCAN and LAK are meta-GGAs, and HSE06 is a screened hybrid. A shift is a core electron's binding energy, as XPS sees it, less its element's mean in the perfect cell. An initial-state shift has no hole, and is that of the depth of r²SCAN's 1s level, for the metals too. A shift with the hole comes from the cost in total energy of taking an electron from one atom's O 1s, In 3d, Ga 2p or Zn 2p shell and out of the cell, while the valence electrons relax, without spin, and the atoms and the other core electrons are held. That cost less the 1s level's depth is set against its mean over eight O, or two atoms of that metal, drawn at random from the perfect cell, and the difference is added to the initial-state shift. A defect's cell is aligned with the perfect one on the levels of the half of the atoms that lie furthest from the defect. The atoms described are any hydroxyl's O, the nearest metal to any H on metal and, where electrons are trapped, the nearby metal or pair of metals whose spheres gain most s electrons in r²SCAN. Beside an H, those must also match the metals that hold the electrons in our DFT code. If that leaves no O or no metal, the most changed one is added, which is that within 4 Å whose 1s level the defect moves most, up or down. In, Ga and Zn count as bonded to O within 2.65, 2.35 and 2.5 Å, and to H within 2.45, 2.2 and 2.25, and H to O within 1.3.", "film's_making": "The film is modelled by 8 cubic, periodic and stoichiometric cells of 168 atoms, with no surface and no hydrogen of their own. A learned potential cooled each from a melt, at 10 K/ps from 1,900 to 700 K, in a swollen box that it then released, which left it less dense, with wider voids. r²SCAN relaxed the cells to zero pressure, though a cube keeps a shear stress of about 1 GPa, and aged them: it put a vacancy (neutral, and +2) or a proton at each O, or a hydride beside each metal atom, relaxed, undid that and relaxed again, and kept any form that was over 0.04 eV lower with no O–O or metal–metal bond. A wider search can still find lower ones. A sputtered or ALD film isn't made so, and its structure may differ.", "known_errors": "An initial-state shift can have the wrong sign beside a defect: in our first 450 or so defects, r²SCAN's hole added 0.4 to 1.0 eV at a hydroxyl, and took 0.3 to 1.0 eV from a metal with trapped electrons, 0.2 ± 0.1 from a hydride's metal and 0.1 ± 0.2 from an O beside a vacancy. Beside a charged defect that was alone, with no free carriers, the shifts would be roughly 0.2 eV higher for each positive charge and lower for each negative one, which can be 100% of them, and that isn't added. The few drawn atoms leave the zero of the shifts with a hole unsure by about 0.04 eV, or 8% of a shift of 0.5 eV. In five defects' cells, a cutoff of 600 eV or four k-points moved r²SCAN's shifts by at most 0.01 eV, or 2% of their mean size. Between gases, such shifts were within about 5% of those of PySCF with all electrons, though each metal had only two or three gases. No larger cell was tried, and no second code has repeated a film.", "lab_check": "Against hydroxyls' measured O 1s shifts in eight crystalline hydroxides and oxyhydroxides, r²SCAN's were 14% (0.16 eV) off on average, mostly too small, which passes our bar of 25%. LAK's and HSE06's were 12% off. In amorphous InGaZnO₄, ZnGa₂O₄ and ZnAl₂O₄, seven separations of O 1s from a metal's line, less the same in that metal's own oxide, were 92% (0.23 eV) off in r²SCAN, which misses that bar, though the sources themselves scatter by 0.1 to 0.3 eV. The shifts of metal–metal bonds in GaSe and InSe had the right sign and were 33% too small, but are too few for a test. No shift at a vacancy or a hydride was checked.", "series": "XPS shifts: added H atoms in amorphous InGaZnO₄ of low density (5.53 g/cm³)", "cell": {"name": "cell 3, site 116", "atoms_with_no_defect": "In24 Ga24 Zn24 O96", "side_Å": 13.13, "film's_density_g/cm³": 5.53}, "charge": "−1", "hydrogen_is": "H on metal", "atoms_within_4_Å_of_the_defect_or_described_below,_by_their_numbers_in_this_cell,_xyz_in_Å": "H 168: 0.00 0.00 0.00; Zn 55: -0.66 1.28 -0.81; Zn 60: 1.70 -0.08 0.24; O 116: 1.70 -1.63 1.37; O 97: -0.02 0.85 -2.64; O 167: 0.14 2.96 -0.25; O 135: 2.33 1.44 1.18; O 127: -2.64 1.70 -0.75; O 78: 2.93 0.01 -1.35; Ga 41: 1.13 2.82 1.26; O 145: -2.63 0.64 2.12; Zn 64: 1.77 0.43 -2.93; O 159: 0.02 -0.60 3.52; In 1: -1.07 1.19 3.37; Zn 54: 1.80 -3.30 0.39; Ga 45: 1.75 -1.20 3.15; O 126: -0.10 2.85 2.64; Ga 33: -1.12 -0.08 -3.76; Ga 37: -3.63 1.42 0.75", "about_this_form": ["This form came from a search for H on metal, which usually isn't the lowest at this charge: in r²SCAN a hydroxyl beside a metal–metal bond is often lower."], "atoms": [{"line": "O 1s of atom 97", "is": "the most changed O within 4 Å", "neighbours_(and_how_many_O_each_metal_has)": "Ga at 1.82 Å (4 O), Zn at 1.86 Å (4 O), Zn at 1.99 Å (3 O)", "from_the_defect_Å": 2.78, "in_the_perfect_film": "Zn at 1.84 Å (3 O), Ga at 1.85 Å (4 O), Zn at 1.91 Å (5 O)", "moved_from_there_Å": 0.42, "initial-state_shift_in_r²SCAN_eV": -0.26, "of_which_the_change_from_the_perfect_film_eV": -0.61, "shift_with_the_hole_eV": {"r²SCAN": -0.17, "LAK": -0.18, "HSE06": -0.21}}, {"line": "Zn 2p of atom 55", "is": "the nearest metal to an H on metal", "neighbours": "O at 1.94, 1.99 and 2.02 Å; H at 1.65 Å; nearest metal Zn at 2.92 Å", "from_the_defect_Å": 1.65, "in_the_perfect_film": "O at 1.81, 1.84 and 2.04 Å; nearest metal Zn at 2.99 Å", "moved_from_there_Å": 1.57, "initial-state_shift_in_r²SCAN_eV": -0.08, "of_which_the_change_from_the_perfect_film_eV": -0.99, "shift_with_the_hole_eV": {"r²SCAN": -0.28, "LAK": -0.33, "HSE06": -0.32}}], "other_atoms_within_4_Å": {"columns": "the atom (and its neighbours), its distance from the defect in Å, its initial-state shift in r²SCAN, and the change in that from the perfect film, in eV", "rows": ["Zn 60 (3 O and 1 H, was 3 O) 1.72 -0.25 -0.33", "O 116 (GaZn2) 2.73 -0.79 -0.33", "O 167 (GaZn2) 2.98 -0.75 -0.61", "O 135 (InGaZn) 2.99 -0.85 -0.38", "O 127 (GaZn2) 3.23 -0.07 0.25", "O 78 (InZn3) 3.23 0.19 0.06", "Ga 41 (4 O) 3.29 -0.72 -0.36", "O 145 (InGaZn) 3.43 -0.18 0.08", "Zn 64 (4 O, was 5 O) 3.45 0.03 0.03", "O 159 (InGaZn) 3.57 -0.26 0.00", "In 1 (5 O) 3.73 -0.15 -0.01", "Zn 54 (4 O) 3.78 -0.32 0.06", "Ga 45 (4 O) 3.80 -0.68 0.00", "O 126 (In2Ga) 3.88 -0.25 -0.20", "Ga 33 (4 O) 3.93 -0.06 -0.21", "Ga 37 (4 O) 3.97 -0.08 0.25"]}, "initial-state_shifts_in_r²SCAN_of_the_cell's_96_O": {"mean_change_from_the_perfect_film_of_the_9_within_4_Å_eV": -0.19, "greatest_eV": {"here": 0.79, "at_the_same_sites_in_the_perfect_film": 0.8}, "number_over_+0.8_eV": {"here": 0, "at_the_same_sites_in_the_perfect_film": 1}}, "rough_addition_to_the_shifts_beside_the_defect_if_it_were_alone,_with_no_background_or_free_carriers,_as_a_point_charge_in_the_film's_calculated_static_permittivity_eV": -0.23, "mean_seconds_for_one_hole_on_16_vCPUs,_with_the_last_two_starting_from_r²SCAN's_orbitals": {"the start in PBEsol": 237, "r²SCAN": 392, "LAK": 310, "HSE06": 2054}, "run_times": ["r²SCAN ground state, with core levels and field gradients, in VASP, 2 runs (168 to 169 atoms): 578 to 896 s each on 16 vCPUs (AMD EPYC, Intel Xeon).", "single points with a core hole in r²SCAN, then LAK, then HSE06, in VASP, 2 runs (169 atoms): 2,704 to 3,287 s each on 16 vCPUs (Intel Xeon).", "LAK ground state, with core levels and field gradients, in VASP (169 atoms): 1,103 s on 16 vCPUs (AMD EPYC).", "HSE06 ground state, with core levels and field gradients, in VASP (169 atoms): 2,999 s on 16 vCPUs (Intel Xeon)."]}